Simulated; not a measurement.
{"what": "The passage of one Ru atom through monolayer 1T-HfS₂ with two S vacancies, one in each face and as close as they can be.", "series": ["Metals through monolayer 1T-HfS₂ with two S vacancies, one in each face and as close as they can be (the metal changes)", "Ru through openings in monolayer 1T-HfS₂ (the opening changes)", "Ru through sheets with two chalcogen vacancies, one in each face and as close as they can be (the sheet changes)"], "method": "Plane-wave PAW DFT in our DFT code, with a smooth cutoff about 450 eV, Gaussian smearing of 0.01 eV, a dipole correction and a search for lower electronic states at each minimum and top. Structures, and every value that names no other method, are from r²SCAN+rVV10 on Γ alone, at its own lattice constant. The values of HSE06+rVV10, rev-vdW-DF2, RPBE are single points at those structures, and not their own minima or saddles. HSE06's rVV10 has our DFT code's own fitted damping. RPBE has no dispersion. Each value under energies includes the change that r²SCAN+rVV10 gave on a Γ-centred 3×3 k-mesh. The periodic cell is neutral, with one guest, and the sheet free-standing, with no substrate, metal film or field. Energies are static, with no zero-point or thermal terms, and with collinear spin and no spin–orbit coupling.", "search": "The learned potential PET-MAD-S 1.6 proposed the structures: it dropped the atom on up to ten spots of each face (or of one, where they're alike) and put it at 16 random places in the sheet, all within 3.4 Å of the defect's middle, and relaxed 9 ways through, of which 3 had their minima relaxed in DFT. The minima and tops given here were then relaxed in r²SCAN+rVV10, with every atom free and the cell fixed, the tops by a climbing elastic band. The atom was also dropped into the widest channel in r²SCAN+rVV10 itself. The path is the lowest over all those hops, which may be joined through copies by symmetry. Hops that looked far lower than the highest weren't climbed. No path was tried on which the atom stays behind in place of one of the sheet's, so a lower route may exist.", "lab_check": "The barriers are unchecked, as we found no measured one for a metal's passage through a known opening. Against related measurements, mostly on supported sheets or bulk crystals, r²SCAN+rVV10 missed two of our marks. Taking a top under the free atom's energy plus 0.3 eV as passable, it gave 4 of 5 reported outcomes (3 of them inferred with DFT's help), but not the only one that was blocked, Au at bilayer silica. For K on graphene it gave a binding 46% (0.46 eV) stronger, and a height just over 7% lower, than those on graphite, against marks of 25% and 7%. It met our marks on 6 bond lengths in graphene's holes (1.2% off on average; 4 are EXAFS fits of N-doped carbon powders) and on adatoms' sites and magnetism (5 of 6 right, but not Co's site).", "known_errors": "The search can miss a lower path or minimum. A second one, with other random starts and twice the effort, moved 5 of 58 random cases' barriers by over 0.1 eV: one down by 0.4 eV (53%), and four up by 8 to 14%. Another learned potential led DFT to a barrier over 0.1 eV lower in 2 of 27 (by 4 to 5%), and to such a deeper minimum in 1 of 28 (by 7% of its binding). Cells about twice as large moved 10 barriers by 0.05 eV on average (1.5% of their mean, but 45% of the smallest), and their binding energies by up to 7%, though the cases that depend most on the k-mesh weren't among them. In 4 cases VASP, on the same structures, differed by up to 0.02 eV in the barrier (at most 8%) and up to 0.13 eV in the binding energy (29% of that one).", "definitions": "A minimum counts if the guest has pulled none of the sheet's atoms from its place and lies within 4.2 Å of the defect's axis, or else only where no other was found. A landing is the lowest such one that an atom dropped from that side relaxed into, which can lie within the sheet, or at which the proposed paths stopped at over 1.9 Å from the middle on that side, if the way from there has the same top. A barrier is the path's top over that landing, so it leaves out the energy to get away again afterwards. The binding energy is the free atom's and the empty sheet's, less that of the deepest minimum that counts, which needn't lie on the path. A height is over the sheet's middle plane, as that lies about the atom. The solid metal is hcp Ru.", "empty_sheet": {"cell": "Hf16S30", "unstrained_lattice_constant_A": 3.633, "faces_are_alike": true, "widest_straight_channel_radius_to_the_nuclei_A": 2.2, "cell_moment_muB": {"r²SCAN+rVV10": 2.0, "HSE06+rVV10": 2.0, "rev-vdW-DF2": 2.0, "RPBE": 2.0}, "about_the_moments": "On the finer k-mesh r²SCAN+rVV10 gives the cell 1.78 μB, so these moments, and the splitting of any levels, come partly from the coarser one.", "highest_filled_and_lowest_empty_level_from_the_upper_vacuum_eV": {"r²SCAN+rVV10": [-5.05, -4.95], "HSE06+rVV10": [-5.07, -4.81]}, "about": "This is the lowest form that was found from starts near the plain cut. One whose atoms have hopped to other sites could be lower.", "largest_move_as_the_opening_relaxed_A": 0.38}, "free_atom_moment_muB": {"r²SCAN+rVV10": 4.0, "HSE06+rVV10": 4.0, "rev-vdW-DF2": 4.0, "RPBE": 4.0}, "outcome": "In r²SCAN+rVV10 the opening holds the atom 2.0 eV more tightly than the perfect sheet does, so getting away costs more than passing.", "energies": {"barrier_from_above_eV": {"r²SCAN+rVV10": 1.66, "HSE06+rVV10": 1.74, "rev-vdW-DF2": 1.34, "RPBE": 1.48}, "binding_energy_eV": {"r²SCAN+rVV10": 6.56, "HSE06+rVV10": 6.21, "rev-vdW-DF2": 6.84, "RPBE": 5.72}, "top_over_the_free_atom_eV": {"r²SCAN+rVV10": -4.9, "HSE06+rVV10": -4.47, "rev-vdW-DF2": -5.5, "RPBE": -4.23}, "deepest_minimum_over_the_solid_metal_eV": {"r²SCAN+rVV10": 0.11}, "top_over_the_solid_metal_eV": {"r²SCAN+rVV10": 1.77}, "deepest_minimum_over_an_adatom_on_the_perfect_sheet_eV": {"r²SCAN+rVV10": -2.03, "HSE06+rVV10": -1.94, "rev-vdW-DF2": -1.88, "RPBE": -1.75}, "top_over_an_adatom_on_the_perfect_sheet_eV": {"r²SCAN+rVV10": -0.37, "HSE06+rVV10": -0.2, "rev-vdW-DF2": -0.54, "RPBE": -0.27}}, "rates": {"about": "log₁₀ of the passages a second of an atom at the upper landing, by Arrhenius's law with an assumed, and not calculated, attempt frequency of 10¹³ per second. It leaves out getting away on the far side, and the atom's leaving by easier ways.", "at_100_C": {"r²SCAN+rVV10": -9.4, "HSE06+rVV10": -10.5, "rev-vdW-DF2": -5.1, "RPBE": -7.0, "spread_in_decades": 5.4}, "at_400_C": {"r²SCAN+rVV10": 0.6, "HSE06+rVV10": 0.0, "rev-vdW-DF2": 3.0, "RPBE": 1.9, "spread_in_decades": 3.0}}, "landing_from_above": {"height_A": 1.55, "nearest_neighbours_A": {"Hf": [2.48, 2.48, 2.48]}, "guest_hirshfeld_moment_muB": 0.0, "guest_bader_charge_e": -1.09, "largest_move_of_a_sheet_atom_A": 0.55, "cell_moment_muB": {"r²SCAN+rVV10": 0.0, "HSE06+rVV10": 0.0, "rev-vdW-DF2": 0.0, "RPBE": 0.0}, "highest_filled_and_lowest_empty_level_from_the_upper_vacuum_eV": {"r²SCAN+rVV10": [-5.98, -4.88], "HSE06+rVV10": [-6.18, -4.74]}}, "top_of_the_path": {"height_A": -0.09, "nearest_neighbours_A": {"Hf": [2.36, 2.46, 2.73], "S": [2.42, 2.44]}, "guest_hirshfeld_moment_muB": 0.0, "guest_bader_charge_e": -0.67, "sheet_bonds_opened": ["Hf–S from 2.61 to 3.24 Å"], "largest_move_of_a_sheet_atom_A": 0.87, "cell_moment_muB": {"r²SCAN+rVV10": 0.0, "HSE06+rVV10": 0.0, "rev-vdW-DF2": 0.0, "RPBE": 0.0}, "about_the_moments": "On the finer k-mesh r²SCAN+rVV10 gives the cell 1.32 μB, so these moments, and the splitting of any levels, come partly from the coarser one.", "highest_filled_and_lowest_empty_level_from_the_upper_vacuum_eV": {"r²SCAN+rVV10": [-5.06, -4.93], "HSE06+rVV10": [-5.1, -4.79]}, "energy_of_bending_the_sheet_alone_eV": 1.57}, "path": {"about": "From above to below, in r²SCAN+rVV10, without the finer mesh. Energies count from the landing from above, and the images' include the smearing's entropy.", "steps": [{"minimum_eV": 0.0, "height_A": 1.55, "nearest_neighbours_A": {"Hf": [2.48, 2.48, 2.48]}}, {"hop": "climbed", "top_eV": 0.41, "images_height_A": [1.55, 1.4, 1.18, 1.14, 1.18], "images_eV": [0.0, 0.06, 0.2, 0.41, 0.36], "images_cell_moment_muB": [0, 0, 0, 0, 0]}, {"minimum_eV": 0.36, "height_A": 1.18, "nearest_neighbours_A": {"S": [2.42, 2.42], "Hf": [2.5, 2.5, 2.6]}}, {"hop": "climbed", "images_height_A": [1.18, 1.32, 1.45, 0.8, 0.45, -0.09, -0.66], "images_eV": [0.36, 0.11, 0.29, 1.35, 1.39, 1.49, 1.31], "images_cell_moment_muB": [0.0, 0.0, 0.0, 0.0, 0.0, 0.0, 2.0], "its_dips_relaxed": [{"minimum_eV": 0.0, "height_A": 1.54, "nearest_neighbours_A": {"Hf": [2.48, 2.48, 2.48]}}]}, {"minimum_eV": 1.31, "height_A": -0.66, "nearest_neighbours_A": {"Hf": [2.41, 2.48, 2.77], "S": [2.5, 2.6]}}, {"hop": "climbed", "top_eV": 1.33, "images_height_A": [-0.66, -0.81, -0.94, -1.07, -1.35, -1.55, -1.55], "images_eV": [1.31, 1.33, 1.29, 1.2, 0.79, 0.07, 0.0], "images_cell_moment_muB": [2.0, 2.0, 2.0, 0.0, 0.0, 0.0, 0.0]}, {"minimum_eV": 0.0, "height_A": -1.55, "nearest_neighbours_A": {"Hf": [2.48, 2.48, 2.48]}}], "crosses_this_far_from_the_axis_A": 0.4, "higher_paths_tops_eV": [1.65]}, "structures": {"about": "Cartesian positions in Å, from r²SCAN+rVV10, of the guest and of 24 of the sheet's atoms about its way.", "cell": [[14.533, 0.0, 0.0], [-7.267, 12.586, 0.0], [0.0, 0.0, 17.0]], "empty": ["Hf -1.06 1.83 0.00", "Hf -2.77 4.80 0.00", "S -0.89 3.70 1.48", "S -2.76 2.62 -1.48", "Hf 2.77 -4.80 0.00", "Hf 1.06 -1.83 0.00", "S 2.75 -2.62 1.48", "S 0.89 -3.70 -1.48", "Hf 2.98 1.72 -0.24", "S 4.49 0.56 1.36", "S 2.60 -0.50 -1.38", "Hf 0.92 4.74 -0.04", "S 2.73 3.61 1.36", "S 0.87 2.50 -1.38", "Hf 4.57 -1.57 -0.05", "S 4.68 2.70 -1.57", "S -4.68 -2.70 1.57", "Hf -4.57 1.57 0.05", "S -2.60 0.50 1.38", "S -4.49 -0.56 -1.36", "Hf -0.92 -4.74 0.05", "Hf -2.97 -1.72 0.24", "S -0.87 -2.50 1.38", "S -2.73 -3.61 -1.36"], "landing_from_above": ["Ru 0.89 0.51 1.57", "Hf -0.77 1.73 0.17", "Hf -2.75 4.73 -0.08", "S -0.88 3.78 1.47", "S -2.68 2.58 -1.40", "Hf 2.72 -4.74 -0.08", "Hf 1.11 -1.53 0.17", "S 2.84 -2.65 1.47", "S 0.89 -3.61 -1.40", "Hf 2.54 1.47 -0.01", "S 4.52 0.49 1.39", "S 2.72 -0.59 -1.52", "Hf 0.94 4.73 -0.08", "S 2.69 3.67 1.39", "S 0.84 2.65 -1.52", "Hf 4.56 -1.55 -0.08", "S 4.55 2.63 -1.45", "S -4.71 -2.72 1.60", "Hf -4.51 1.58 0.03", "S -2.64 0.51 1.44", "S -4.43 -0.59 -1.32", "Hf -0.88 -4.70 0.03", "Hf -2.97 -1.71 0.38", "S -0.88 -2.55 1.44", "S -2.73 -3.54 -1.32"], "top_of_the_path": ["Ru -0.37 -0.15 -0.05", "Hf -1.00 2.07 -0.60", "Hf -2.76 4.81 -0.10", "S -0.84 3.70 1.19", "S -2.97 2.81 -1.78", "Hf 2.76 -4.84 0.25", "Hf 0.92 -2.09 0.72", "S 2.95 -2.75 1.86", "S 0.90 -3.69 -1.09", "Hf 2.83 1.76 -0.30", "S 4.38 0.61 1.32", "S 1.85 -0.45 -0.95", "Hf 0.94 4.86 -0.24", "S 2.62 3.63 1.26", "S 1.03 2.82 -1.78", "Hf 4.62 -1.64 0.23", "S 4.65 2.63 -1.59", "S -4.54 -2.60 1.42", "Hf -4.47 1.55 -0.09", "S -2.36 0.61 1.15", "S -4.43 -0.59 -1.48", "Hf -0.95 -4.86 0.23", "Hf -2.66 -1.64 0.03", "S -1.14 -2.88 1.79", "S -2.57 -3.70 -1.38"]}, "run_times": ["relaxation with r²SCAN+rVV10 in our DFT code (3 atoms): 8 s on 8 vCPUs (AMD EPYC).", "starting structures, relaxed by the learned potential PET-MAD-S 1.6 (46 atoms): 45 s on 4 vCPUs (AMD EPYC).", "r²SCAN+rVV10 relaxations in our DFT code, with searches for lower electronic states, 29 runs (46 to 47 atoms): 128 to 911 s each on 16 vCPUs (AMD EPYC).", "a search for resting places and paths, by the learned potential PET-MAD-S 1.6 (47 atoms): 854 s on 8 vCPUs (AMD EPYC).", "r²SCAN+rVV10 climbing elastic band in our DFT code, with a search for lower electronic states at its top, 6 runs (47 atoms): 236 to 2,155 s each on 16 vCPUs (AMD EPYC).", "single points in our DFT code, with searches for lower electronic states, by r²SCAN+rVV10, rev-vdW-DF2, RPBE, 4 runs (1 to 47 atoms): 30 to 655 s each on 16 vCPUs (AMD EPYC).", "HSE06+rVV10 single point in our DFT code, started from r²SCAN+rVV10's, with searches for lower electronic states, 4 runs (1 to 47 atoms): 26 to 53 s each on one H200.", "single points in our DFT code, with searches for lower electronic states, by r²SCAN+rVV10 (46 atoms): 203 s on 16 vCPUs (AMD EPYC).", "r²SCAN+rVV10 relaxation of the solid metal in our DFT code (2 atoms): 10 s on 8 vCPUs (AMD EPYC)."]}